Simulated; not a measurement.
{"formula": "Hf2IrAu", "space_group": "P4/mmm", "property": "relaxed structure and formation energy", "method": {"name": "r²SCAN", "program": "our DFT code", "known_error": "On alloys and other crystals with few anions or none in our tests, it missed measured formation enthalpies by 0.05 eV per atom and volumes by 1.5% on average. Its competing phases and elements may have used any of our builds. Put on one zero, their energies agreed within 0.13 meV per atom in nine of ten, but about one magnetic run in fifty ended in another state."}, "notes": ["DFT took every step of the relaxation. No distortion of lower symmetry was looked for, except any that an order of spins or orbitals brings, so the crystal may be unstable against one.", "The values with spin–orbit coupling rest on a further run, with no atom moved. All the others leave it out. In our tests on six compounds, our DFT code and VASP differed by 0.01 eV per atom on average in the coupling's effect on the formation energy.", "The hull is built from a list of measured and predicted phases of these elements, in the same method. Most of those were relaxed by a learned potential and then loosely by DFT, which in a few left the potential's cell as it was.", "In our tests the cohesive energies of 22 transition metals missed by 0.4 eV per atom on average, and a compound carries its elements' errors in proportion.", "The states at the Fermi level are averaged over about 0.1 eV.", "The formation energy is relative to hcp Hf, fcc Ir and fcc Au."], "caution": "Some of these results are doubtful; see the notes after them.", "structure": {"cell": {"a": 3.214, "c": 7.119}, "sites": [["Hf", "2g", 0, 0, 0.2345], ["Ir", "1c", 0.5, 0.5, 0], ["Au", "1d", 0.5, 0.5, 0.5]], "relaxed_in": "r²SCAN", "before_relaxation": {"source": "a calculated one from the Alexandria database", "space_group": "P4/mmm", "cell": {"a": 3.263, "c": 7.013}, "sites": [["Hf", "2g", 0, 0, 0.2338], ["Ir", "1c", 0.5, 0.5, 0], ["Au", "1d", 0.5, 0.5, 0.5]]}}, "values": {"formation_energy_eV_per_atom": -0.703, "energy_above_hull_meV_per_atom": 115, "cohesive_energy_eV_per_atom": 6.52, "band_gap_eV": 0.0, "states_at_fermi_level_per_eV_per_atom": 0.7, "unenhanced_sommerfeld_coefficient_mJ_per_K2_per_mol_of_atoms": 1.64, "density_g_per_cm3": 16.85, "volume_Å3_per_atom": 18.38, "magnetic_order": "none", "formation_energy_with_spin_orbit_eV_per_atom": -0.72, "band_gap_with_spin_orbit_eV": 0.0, "states_at_fermi_level_with_spin_orbit_per_eV_per_atom": 0.69, "dimensions_of_bonding": 3, "is_polar": false, "nearest_neighbours_Å": {"Hf–Ir": 2.82, "Hf–Au": 2.96}, "neighbours": {"Hf": "4 Ir at 2.82 Å, 4 Au at 2.96 Å and 6 Hf (4 at 3.21, 1 at 3.34 and 1 at 3.78 Å)", "Ir": "8 Hf at 2.82 Å and 4 Ir at 3.21 Å", "Au": "8 Hf at 2.96 Å and 4 Au at 3.21 Å"}, "shortest_distances_of_other_pairs_Å": {"Ir–Au": 3.56}, "lowest_mixture_of_other_formulas": [{"formula": "HfAu", "space_group": "P4/nmm", "share_of_atoms": 0.5, "formation_energy_eV_per_atom": -0.584, "structure_is_from": "the Materials Project"}, {"formula": "HfIr", "space_group": "Cmcm", "share_of_atoms": 0.5, "formation_energy_eV_per_atom": -1.053, "structure_is_by_analogy": true}], "energy_above_that_mixture_meV_per_atom": 115}, "notes_on_the_results": {"notes": ["In a separate calculation of its elastic constants at 0 K, a strain lowered the structure's energy, so it came out mechanically unstable. These values are for it undistorted.", "Started from a learned potential's guess instead, DFT relaxes the crystal into another form, which isn't clearly lower.", "Another structure of this formula, one built by analogy in space group Fm-3m, lies 37 meV per atom above the crystal.", "No lower state came from starting with parallel or opposed spins."]}, "run_times": {"relaxation_and_ground_state": ["The learned potential PET-MAD, first guess at the structure, which DFT may not use (4 atoms): 12 s on 4 vCPUs (AMD EPYC).", "Our DFT code, r²SCAN single point, 23 runs: from 10 s (4 atoms, 486 k-points, light settings) to 62 s (8 atoms, 256 k-points, spin-polarised, light settings) on 4 vCPUs (Intel Xeon), summing to 9.0 min.", "Our DFT code, r²SCAN relaxation, 3 runs (4 atoms): from 14 s (192 k-points, 4 steps) to 28 s (512 k-points, 7 steps) on 4 vCPUs (Intel Xeon), summing to 66 s.", "Our DFT code, r²SCAN relaxation, 2 runs (4 atoms): 11 s (2,890 k-points, 7 steps) and 12 s (2,700 k-points, 6 steps) on 16 vCPUs (AMD EPYC).", "Our DFT code, r²SCAN single point with band energies (4 atoms, 576 k-points, bands at 270 k-points): 28 s on 4 vCPUs (Intel Xeon).", "Our DFT code, r²SCAN single point with density of states (4 atoms, 2,000 k-points): 44 s on 4 vCPUs (Intel Xeon).", "Our DFT code, r²SCAN+SOC single point with density of states (4 atoms, 2,000 k-points): 12 s on 16 vCPUs (AMD EPYC).", "Together these used 55 vCPU-minutes."]}}